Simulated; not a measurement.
{"formula": "Sc2MgTi", "space_group": "P4/mmm", "property": "altermagnetism and spin splitting", "method": {"name": "r²SCAN", "program": "dft", "known_error": "Its classing of a given order agreed with a second analysis for all 137 antiferromagnets in our tests, so it is as sure as the calculated order and structure."}, "notes": ["In the calculated order, spins are opposed in all of the Ti–Ti pairs at 3.26 Å and in none at 4.61 Å. The real crystal's pattern can be another."], "caution": "The crystal's structure or ground state is in some doubt; see the notes after the results.", "values": {"is_altermagnet": false, "largest_spin_moment_within_a_sphere_μB": 1.15}, "structure": {"cell": {"a": 3.258, "c": 8.449}, "sites": [["Sc", "2g", 0, 0, 0.2688], ["Mg", "1c", 0.5, 0.5, 0], ["Ti", "1d", 0.5, 0.5, 0.5]], "relaxed_in": "r²SCAN", "starting_structure": "a calculated one from the Alexandria database"}, "ground_state": {"method": "r²SCAN", "program": "dft", "energy_above_hull_meV_per_atom": 15, "magnetic_order": "antiferromagnetic"}, "notes_on_the_results": {"notes": ["It isn't an altermagnet, since a translation takes one spin's atoms to the other's, which makes the two spins' bands the same at every k-point. None of the orders that were searched is one.", "The remaining notes are on the crystal's structure and ground state.", "Only some starts reach its moments, and DFT often gives such a metal moments that the real one lacks, so this one's may not be real."]}}